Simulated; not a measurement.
{"formula": "PrMo2SbO9", "space_group": "C2/c", "property": "relaxed structure and formation energy", "method": {"name": "r²SCAN", "program": "our DFT code", "known_error": "On compounds of trivalent lanthanides with 4f in the core in our tests, it missed measured volumes by 1.5% and five formation enthalpies by 0.1 eV per atom on average. Its competing phases and elements may have used any of our builds. Put on one zero, their energies agreed within 0.13 meV per atom in nine of ten, but about one magnetic run in fifty ended in another state."}, "notes": ["A learned potential took the relaxation's first steps, and DFT finished it. No distortion of lower symmetry was looked for, except any that an order of spins or orbitals brings, so the crystal may be unstable against one.", "The values with spin–orbit coupling rest on a further run, with no atom moved. All the others leave it out.", "The hull is built from a list of measured and predicted phases of these elements, in the same method. Most of those were relaxed by a learned potential and then loosely by DFT, which in a few left the potential's cell as it was.", "A label such as Pr1 counts that element's sites, in the structure's order.", "Our list of phases has no other structure of this formula, so none was compared.", "Pr is calculated as trivalent, with its 4f electrons held in the core, so their moment and levels are left out. Its PAW file is pslibrary's, regenerated with an added f projector that was set by agreement with VASP.", "Holding 4f in the core leaves false steps in formation energy from one lanthanide to the next. In our tests against measurement, and relative to La₂O₃, the sesquioxides in plain r²SCAN are bound too weakly by 0.4 eV for each Pr, 0.25 for Nd and 0.1 for Sm, and too strongly by up to 0.1 for Tb to Er and 0.2 for Tm. Gd's and Lu's, with 4f in the valence, are 0.15 and 0.2 too weak on that scale. The steps are smaller in alloys. The energy above the hull mostly cancels these steps. A frozen 4f shell overstates the lanthanides' contraction. In our r²SCAN tests against measured cells, insulators' volumes were typically 2% too large with Pr or Nd and 1 to 2% too small with Dy to Tm, against 0.5% too large with Y, La or Lu. Pr's filled 4f level can really lie above the anions' bands, and narrow the gap greatly. Pr₂O₃'s measured optical gap is 3.9 eV (quoted by Boust et al., arXiv:2110.00400), while in our test HSE06 gave 5.3 with Pr's 4f shell frozen.", "The gap in r²SCAN is usually too narrow, unless a real 4f level lies inside it.", "Its values with spin–orbit coupling are our DFT code's without it, plus the changes that VASP finds in r²SCAN, since our DFT code can't add it with our PAW files that hold 4f electrons in the core."], "structure": {"cell": {"a": 13.16, "b": 14.528, "c": 10.972, "beta": 123.58}, "sites": [["Pr", "4e", 0, 0.1239, 0.25], ["Pr", "4e", 0, 0.6747, 0.25], ["Mo", "8f", 0.155, 0.1053, 0.0282], ["Mo", "8f", 0.248, 0.1869, 0.6978], ["Sb", "8f", 0.1342, 0.4863, 0.5375], ["O", "8f", 0.0181, 0.4436, 0.599], ["O", "8f", 0.0785, 0.0179, 0.9013], ["O", "8f", 0.0869, 0.2108, 0.9437], ["O", "8f", 0.1239, 0.2618, 0.2815], ["O", "8f", 0.1429, 0.086, 0.1786], ["O", "8f", 0.1426, 0.1605, 0.5142], ["O", "8f", 0.1811, 0.2647, 0.7558], ["O", "8f", 0.1905, 0.4084, 0.9276], ["O", "8f", 0.2043, 0.4193, 0.1957]], "relaxed_in": "r²SCAN", "before_relaxation": {"source": "a calculated one from the Materials Project", "space_group": "C2/c", "cell": {"a": 13.31, "b": 14.719, "c": 11.083, "beta": 123.42}, "sites": [["Pr", "4e", 0, 0.1244, 0.25], ["Pr", "4e", 0, 0.675, 0.25], ["Mo", "8f", 0.1546, 0.1054, 0.0278], ["Mo", "8f", 0.2489, 0.1861, 0.6973], ["Sb", "8f", 0.1337, 0.4866, 0.5373], ["O", "8f", 0.0175, 0.4425, 0.5985], ["O", "8f", 0.0785, 0.017, 0.901], ["O", "8f", 0.0868, 0.2111, 0.9412], ["O", "8f", 0.1204, 0.2629, 0.277], ["O", "8f", 0.1407, 0.0876, 0.1786], ["O", "8f", 0.1459, 0.1599, 0.5116], ["O", "8f", 0.179, 0.2639, 0.7528], ["O", "8f", 0.1894, 0.408, 0.9251], ["O", "8f", 0.2063, 0.4208, 0.1972]]}}, "values": {"formation_energy_eV_per_atom": -2.369, "energy_above_hull_meV_per_atom": 0, "band_gap_eV": 3.52, "gap_is_direct": false, "least_direct_gap_eV": 3.57, "density_g_per_cm3": 4.55, "volume_Å3_per_atom": 16.8, "magnetic_order_without_4f_moments": "none", "formation_energy_with_spin_orbit_eV_per_atom": -2.363, "band_gap_with_spin_orbit_eV": 3.51, "least_direct_gap_with_spin_orbit_eV": 3.56, "dimensions_of_bonding": 3, "is_polar": false, "nearest_neighbours_Å": {"Mo–O": 1.74, "Sb–O": 1.99, "Pr–O": 2.43}, "neighbours": {"Pr1 and Pr2": "8 O at 2.43 to 2.51 Å", "Mo1 and Mo2": "4 O at 1.74 to 1.82 Å [MoO₄ tetrahedron, angles 102 to 114°]", "Sb": "4 O (2 at 1.99, 1 at 2.08 and 1 at 2.31 Å) [SbO₄, all to one side, with angles of 75 to 151°]", "O1": "2 Sb at 1.99 and 2.08 Å (103° apart) and 1 Pr at 2.49 Å", "O2, O3, O4, O5, O6 and O7": "1 Mo at 1.74 to 1.77 Å and 1 Pr at 2.43 to 2.51 Å", "O8": "1 Mo at 1.82 Å, 1 Sb at 2.31 Å and 1 Pr at 2.48 Å", "O9": "1 Mo at 1.82 Å and 1 Sb at 1.99 Å (Mo–O–Sb 166°)"}, "shortest_distances_of_other_pairs_Å": {"Sb–Sb": 3.18, "Mo–Sb": 3.66, "Pr–Sb": 3.79, "Pr–Mo": 3.92, "Mo–Mo": 3.94}, "lowest_mixture_of_other_formulas": [{"formula": "Pr2Mo3O12", "space_group": "C2/c", "share_of_atoms": 0.654, "formation_energy_eV_per_atom": -2.698, "structure_is_from": "the Materials Project"}, {"formula": "MoSb2O6", "space_group": "P-1", "share_of_atoms": 0.346, "formation_energy_eV_per_atom": -1.727, "structure_is_from": "the Materials Project"}], "energy_above_that_mixture_meV_per_atom": -7}, "notes_on_the_results": {"notes": ["Through its 8 O, Pr1 shares corners with 8 Mo. Through its 8 O, Pr2 shares edges with 2 Sb, and corners with 6 Mo and 2 Sb. Through its 4 O, Mo1 shares corners with 4 Pr and 1 Sb. Through its 4 O, Mo2 shares corners with 3 Pr and 1 Sb. Through its 4 O, Sb shares edges with 1 Pr and 1 Sb, and corners with 1 Pr and 2 Mo.", "The formation energy is relative to double hcp Pr, bcc Mo, rhombohedral Sb and O₂ molecules.", "The relaxed crystal is itself among the listed phases, one from the Materials Project, and the Materials Project or the COD lists a sample in its space group.", "No moments survive from a start with parallel spins.", "The band gap is indirect, from Γ to a point near k = (0.42, 0, 0.15). The least direct gap lies at a point near k = (0.4, 0, 0.13). Here k is in the reciprocal axes of the conventional cell.", "In VASP's r²SCAN, the gap with spin–orbit coupling is 3.51 eV, against 3.52 eV without it."]}, "run_times": {"relaxation_and_ground_state": ["The learned potential PET-OMat, first guess at the structure, which DFT may not use (52 atoms): 15 s on 4 vCPUs (AMD EPYC).", "Our DFT code, r²SCAN single point, 2 runs (52 atoms): 18 s (12 k-points, spin-polarised) and 44 s (48 k-points) on 16 vCPUs.", "Our DFT code, r²SCAN relaxation (52 atoms, 12 k-points, 9 steps): 21 s on 16 vCPUs (AMD EPYC).", "Our DFT code, r²SCAN single point with band energies, 2 runs (52 atoms, 12 k-points): 20 s (bands at 16 k-points) and 46 s (bands at 59 k-points) on 16 vCPUs (Intel Xeon)."]}}